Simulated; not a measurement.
{"formula": "SrCuAs2O7", "space_group": "P2_1/c", "property": "vacancy", "of": {"defect": "Cu vacancy", "charge": 0}, "method": {"name": "r²SCAN supercell, relaxed in a fixed cell", "program": "dft", "known_error": "In 25 pure metals the vacancy's energy was 0.3 eV from the measured one on average and up to 1.1 eV off, and five vacancies other than O's in compounds with a gap were 0.2 to 1.1 eV too low; no alloy or metallic compound was checked, and of magnetic compounds only two oxides, whose O vacancies were 0.3 and 0.9 eV too high."}, "notes": ["Only the neutral defect was calculated, though in a crystal with a gap a charged one may cost less.", "The remaining notes are on the crystal's structure and ground state.", "r²SCAN can choose the wrong magnetic order, or give one to a crystal that really has none."], "caution": "The crystal's structure or ground state is in some doubt; see the notes after the results.", "structure": {"cell": {"a": 5.603, "b": 8.278, "c": 13.851, "beta": 111.9}, "sites": [["Sr", "4e", 0.0055, 0.1608, 0.216], ["Cu", "4e", 0.3228, 0.6392, 0.6188], ["As", "4e", 0.3311, 0.1864, 0.0059], ["As", "4e", 0.4045, 0.0296, 0.6571], ["O", "4e", 0.0977, 0.1619, 0.8909], ["O", "4e", 0.1589, 0.0512, 0.6951], ["O", "4e", 0.2778, 0.0955, 0.1056], ["O", "4e", 0.3144, 0.1057, 0.5311], ["O", "4e", 0.3274, 0.627, 0.7655], ["O", "4e", 0.3604, 0.6508, 0.4819], ["O", "4e", 0.4961, 0.1599, 0.3472]], "relaxed_in": "r²SCAN", "starting_structure": "a calculated one from the Materials Project"}, "values": {"formation_energy_with_its_atom_put_in_its_element_eV": null, "element_as": null, "change_of_net_moment_muB": null}, "ground_state": {"method": "r²SCAN", "program": "dft", "energy_above_hull_meV_per_atom": 0, "magnetic_order": "antiferromagnetic"}, "notes_on_the_results": {"notes": ["Its energy isn't settled. It changes the moments of atoms over 5.0 Å away by up to 0.7 μB, so the supercell has left the crystal's magnetic state. In a supercell of 88 atoms that repeats every 10.0 Å, the calculation gave 4.24 eV for the vacancy, against fcc Cu (space group Fm-3m). The cell's net moment changed by 1.00 μB. A lone vacancy's energy in this crystal may be very different, so nothing here counts as a value. A learned potential (PET-OMat) gave DFT its first guess. Four further starting structures for DFT had a new bond between two of the vacancy's anions. Those gave no clearly lower form.", "The remaining notes are on the crystal's structure and ground state.", "Without a U, the gap in r²SCAN of a compound with moments on an open d shell can be several times too narrow."]}, "run_times": {"this_property": ["The learned potential PET-OMat, relaxations of a supercell with a vacancy (87 atoms, 1 defect position): 2.7 min on 16 vCPUs (AMD EPYC).", "r²SCAN relaxation in a fixed cell, 7 runs (8 k-points, spin-polarised): from 78 s (88 atoms, 6 steps) to 4.6 min (87 atoms, 17 steps) on 16 vCPUs (AMD EPYC), summing to 21 min.", "r²SCAN single point, 4 runs (spin-polarised): from 24 s (44 atoms, 16 k-points) to 83 s (87 atoms, 8 k-points) on 16 vCPUs (AMD EPYC), summing to 3.9 min.", "Together these used 7.2 vCPU-hours.", "Its runs, timed or not, include those on the perfect crystal, but not any shared ones behind its element's energy."]}}